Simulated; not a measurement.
{"formula": "Ca3Cu2Zn9", "space_group": "Immm", "property": "orbital make-up of the electronic states", "method": {"name": "r²SCAN, with Löwdin's projections of the states", "program": "our DFT code", "known_error": "In our tests on 61 crystals, our DFT code and VASP agreed within 0.05 eV on a centre and 1 point on a share nine times in ten, but another choice of orbitals often changes a share by 10 to 60% of itself, and typically moves a centre by 0.1 eV, or by 0.3 for an early metal's d and 0.7 for a metal's p."}, "notes": ["Our DFT code projects the states on free atoms' orbitals, made orthogonal by Löwdin's method, and our own script averages over energy, so counts and shares are approximate.", "A shell's centre is the mean energy of the middle 80% of its filled states, over all its element's atoms, and its marks are the means around their 10% and 90% points. Its count includes its share of the bonds, so a formally empty shell has one too.", "In our tests against measurement (in arXiv:1505.05245 and arXiv:2007.11150), r²SCAN put the d states of Zn and Cd 1.6 to 3.2 eV too high.", "Energies are from the Fermi level, and states are counted down to −12 eV, or −17 for Zn 3d. A shell may have gaps between its marks, so its centre is a mean and needn't be a level. Weight in a distant band can pull a mark far out, and the centre too.", "Densities of states are of both spins, and are converged to about 5%, except beside narrow peaks and in dips. Those at the Fermi level are averaged over about 0.1 eV, so beside a steep edge they take in its tail.", "The empty d shell of Ca is projected on for the shares, and not for the counts.", "The d shell of Ca is wide enough to take in part of the neighbours' states, so its weight at the Fermi level can be too high."], "caution": "Some of these results are doubtful; see the notes after them.", "values": {"filled_shells": {"Cu 3d": {"electrons_per_atom": 9.8, "centre_eV": -3.08, "lower_mark_eV": -3.8, "upper_mark_eV": -2.5}, "Zn 3d": {"electrons_per_atom": 10.0, "centre_eV": -7.47, "lower_mark_eV": -7.9, "upper_mark_eV": -7.0}}, "states_at_the_fermi_level_per_eV_per_atom": 0.37, "mean_states_per_eV_per_atom_in_ranges_from_the_fermi_level": {"−1.5 to 0 eV": 0.38, "−0.3 to 0 eV": 0.41, "0 to 0.3 eV": 0.37, "0 to 1.5 eV": 0.38}, "shares_at_the_fermi_level_percent": {"Ca 3d": 30, "Cu 3d": 3, "Zn 3d": 1, "the rest": 66}, "states_at_the_fermi_level_per_eV_per_atom_of_its_element": {"Ca 3d": 0.52, "Cu 3d": 0.075, "Zn 3d": 0.006}}, "structure": {"cell": {"a": 4.288, "b": 9.095, "c": 12.673}, "sites": [["Ca", "2a", 0, 0, 0], ["Ca", "4i", 0, 0, 0.3043], ["Cu", "4h", 0, 0.2019, 0.5], ["Zn", "2d", 0.5, 0, 0.5], ["Zn", "8l", 0, 0.2828, 0.121], ["Zn", "8l", 0, 0.3533, 0.3334]], "relaxed_in": "r²SCAN", "starting_structure": "a calculated one from the Alexandria database"}, "ground_state": {"method": "r²SCAN", "program": "our DFT code", "energy_above_hull_meV_per_atom": 27, "magnetic_order": "none"}, "notes_on_the_results": {"notes": ["Within 1.5 eV of the Fermi level the density of states, per eV and atom and averaged over about 0.1 eV, is highest (0.43) at −0.25 eV. Within 1.5 eV of the Fermi level it is lowest (0.30) at −1.40 eV.", "The rest of the states lies in shells that aren't named, such as most elements' outer s, or in no orbital, as between the atoms. At the Fermi level it is so large that the named shells are a poor description. Most metals' empty p shells aren't projected on, so their neighbours' counts and shares take in part of that weight."]}, "run_times": {"this_property": ["Our DFT code, r²SCAN single point with density of states, 2 runs (14 atoms, 9×9×9 k-mesh, 17×17×17 k-mesh for the density of states): 65 s to 1.7 min each on 16 vCPUs (AMD EPYC).", "Of these, the runs added for the analysis of the shells (methods run: r²SCAN) used 28 vCPU-minutes.", "Of these, the runs added for the analysis of the Fermi level (methods run: r²SCAN) used 17 vCPU-minutes.", "A calculation may also rest on runs that weren't added for it."]}}